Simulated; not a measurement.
{"formula": "CePdP", "space_group": "P6_3/mmc", "property": "a calculation that gave no result", "of": {"calculation": "quasi-harmonic phonons", "settings": {"functional": "r2SCAN", "axes": true}}, "method": {"name": "quasi-harmonic phonons, for the crystal as relaxed in r²SCAN", "program": "dft"}, "notes": ["The remaining notes are on the crystal's structure and ground state.", "r²SCAN leaves the 4f electron of trivalent Ce at the Fermi level, which can make an insulator a metal. A partly filled 4f shell has several states in r²SCAN, and a calculation can end in one that is up to 0.1 eV per atom above the lowest.", "r²SCAN can give a metal moments that are too large, or that the real one lacks, and can choose the wrong order."], "caution": "The crystal's structure or ground state is in some doubt; see the notes after the results.", "structure": {"cell": {"a": 4.249, "c": 7.847}, "sites": [["Ce", "2a", 0, 0, 0], ["Pd", "2c", "1/3", "2/3", 0.25], ["P", "2d", "1/3", "2/3", 0.75]], "relaxed_in": "r²SCAN", "starting_structure": "a calculated one from the Materials Project"}, "ground_state": {"method": "r²SCAN", "program": "dft", "energy_above_hull_meV_per_atom": 0, "magnetic_order": "ferromagnetic", "kind_of_order_is_decided_in_this_method": false}, "notes_on_the_results": {"notes": ["The expansion isn't settled, since at face value there is an imaginary mode of 55i cm⁻¹ at H, which has 89% of its kinetic energy on Pd. Also, the force constants change too little with strain to be told from their noise.", "The remaining notes are on the crystal's structure and ground state.", "The magnetic order is undecided, since the lowest states are too close to rank with confidence."]}, "run_times": {"this_calculation": ["The learned potential PET-OMat, relaxation, and quasi-harmonic phonons in supercells (6-atom unit cell): 72 s on 4 vCPUs (AMD EPYC).", "r²SCAN single point, 10 runs (6 atoms, 1,008 k-points, spin-polarised): 97 s to 7.4 min each on 4 vCPUs (Intel Xeon), summing to 30 min.", "r²SCAN single point, 21 runs (spin-polarised): from 5.2 min (12 atoms, 128 k-points) to 1.8 h (36 atoms, 48 k-points) on 16 vCPUs (Intel Xeon), summing to 12 h.", "r²SCAN single point, 3 runs (36 atoms, 48 k-points, spin-polarised): 21 to 50 min each on 32 vCPUs (Intel Xeon), summing to 1.7 h.", "r²SCAN single point, with its SCF unconverged (36 atoms, 48 k-points, spin-polarised): 1.8 h on 16 vCPUs (Intel Xeon).", "Together these used 282 vCPU-hours."]}}